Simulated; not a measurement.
{"formula": "CuCr2S4", "space_group": "Fd-3m", "property": "surface energy and work function", "of": {"face": "(1 1 0)", "terminations": ["S, with Cr at 0.10 Å beneath it as cut", "CuCrS2, with S at 1.64 Å beneath it as cut"]}, "method": {"name": "r²SCAN on a slab", "program": "dft", "known_error": "In our r²SCAN tests on four faces of Fe and Ni, work functions were 0.25 to 1.0 eV too low, and Fe's mean surface energy matched measurement; other magnets' are untested."}, "notes": ["The slab was started in the crystal's magnetic order, and no other was tried at the face.", "The surface stress is rough: in our test on one face of a metal, it went from 0.8 to 1.9 N/m with the mesh and the thickness.", "The moments are sizes, for each element's outermost atoms, however deep those lie. Each is within a sphere whose radius is about 0.4 of its atom's shortest bond, so a change in that bond at the face changes the value by that alone.", "The cut breaks 11.7 Cr–S (2.39 Å) and 2.9 Cu–S (2.25 Å) bonds per nm², for the two new faces together.", "The slab's two sides differ, so its energy and stress are their means, and any pair of numbers is in the order of the terminations.", "The slab is bare and stoichiometric. A learned potential (PET-OMat) chose its cut and starting positions, from which r²SCAN relaxed it, with its middle held. A reconstruction may have been missed, and no other thickness was tried.", "The remaining notes are on the crystal's structure and ground state.", "Without a U, r²SCAN can turn an insulating sulfide or selenide with moments into a metal, as r²SCAN did GaV₄S₈ in our tests, though most such metals had no gap in HSE06 either.", "r²SCAN can give a metal moments that are too large, or that the real one lacks, and can choose the wrong order."], "values": {"mean_surface_energy_J_per_m2": 0.99, "work_function_eV": [5.9, 5.66], "mean_tensile_surface_stress_averaged_over_directions_N_per_m": 0.6, "outer_atoms_move_out_from_slab_middle_A": [{"S": 0.22}, {"Cu": -0.48, "Cr": -0.33, "S": 0.15}], "moment_within_spheres_of_topmost_atoms_μB": [{"Cr": 2.01}, {"Cr": 2.6}], "their_moment_within_spheres_in_the_crystal_μB": [{"Cr": 2.68}, {"Cr": 2.68}]}, "structure": {"origin_choice": 2, "cell": {"a": 9.837}, "sites": [["Cu", "8a", 0.125, 0.125, 0.125], ["Cr", "16d", 0.5, 0.5, 0.5], ["S", "32e", 0.2573, 0.2573, 0.2573]], "relaxed_in": "r²SCAN", "starting_structure": "a measured one from the Crystallography Open Database", "slab": {"atoms": 42, "thickness_A": 10.4, "surface_cell": {"a": 6.96, "b": 9.84, "gamma": 90.0}}}, "ground_state": {"method": "r²SCAN", "program": "dft", "energy_above_hull_meV_per_atom": 0, "magnetic_order": "ferromagnetic"}, "run_times": {"this_property": ["The learned potential PET-OMat, first guess at the structure, which DFT may not use (14 atoms): 8 s on 4 vCPUs (AMD EPYC).", "The learned potential PET-OMat, screening and relaxations of candidate slabs, 4 runs: from 85 s (at most 96 atoms, 1 face) to 4.3 min (at most 96 atoms, 7 faces) on 16 vCPUs (AMD EPYC), summing to 11 min.", "r²SCAN relaxation in a fixed cell, 4 runs (spin-polarised, cell with vacuum): from 52 s (28 atoms, 36 k-points, 4 steps) to 2.0 min (56 atoms, 18 k-points, 5 steps) on 16 vCPUs (AMD EPYC), summing to 6.4 min.", "r²SCAN single point, 8 runs (spin-polarised): from 32 s (14 atoms, 768 k-points) to 2.7 min (42 atoms, 48 k-points, cell with vacuum) on 16 vCPUs (AMD EPYC), summing to 14 min.", "Together these used 8.2 vCPU-hours.", "These runs were for 4 cuts of its faces together."]}}